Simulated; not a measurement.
{"material": "amorphous SiO₂/largely crystalline HfO₂ with an oxide layer of 50% Eu and 50% Zr", "family": "dipole layers between amorphous silica and largely crystalline hafnia", "design": {"dopant": "Zr", "codopant": "Eu", "share": 50}, "added_cations_1e14_per_cm2": {"Eu": 3.63, "Zr": 3.63}, "method": "Learned potentials made this structure. NEP89 quenched the two films, and PET-MAD relaxed them, and then, with every mass set to 25 u, melted the middle of the stack at 5000 K, held it at 3200 K for 4.5 ps, cooled it to 1400 K in 9 ps and then to 100 K, and relaxed it. r²SCAN in VASP at 420 eV (PAW, Γ point, dipole correction) then relaxed it for up to 12 steps, towards 0.12 eV/Å. Atoms tagged 0 stayed where the potentials put them, and those tagged 2 moved as one body. A threshold shift is the vacuum step of a blank, which is the same stack with a layer of HfO₂, less this stack's. The learned potential is poor for open 4f shells, so it melted Y in place of Eu, and only the DFT relaxation tells the two apart. There Eu is trivalent, with its 4f electrons held in the core, so their levels are left out of the gap. Our DFT code has no PAW file of Eu, Gd or Yb with 4f in the core, so VASP calculated these cells. The undoped ones are our DFT code's.", "check_against_measurements": "This method missed its check: for six elements, differences between mean shifts were 0.32 V off, where 0.25 was allowed and predicting no change gives 0.44. That supports a large change's direction, and not its size. The other quantities are unchecked. No measured shift was compared for Eu. No measured shift was compared for Zr.", "limits": "There is no silicon channel, gate metal or fixed charge, and the layer was put at the interface by hand. The potentials have no explicit long-range electrostatics. PET-MAD's energies favour large dipoles more than r²SCAN's do, so it probably exaggerates differences between layers. The slab's free faces can set its gap. The melt's height is fixed by an assumed volume for each oxide, which the added thickness mostly repeats.", "note": "This is one small glass. Its step scatters from glass to glass by 0.6 to 1.2 V, depending on the layer, so only the mean of many is a prediction. A state's shares are of its weight inside VASP's PAW spheres, and another division would give other shares.", "zero_of_the_shifts": "The blank only adds HfO₂ to HfO₂, which should shift nothing, yet its vacuum step lies 0.26 ± 0.05 V from that of the stack with no layer, for an unknown cause. So the zero of these shifts is unsure by about that much, and those from the blank were mostly more negative than the measured ones.", "threshold_shift_of_all_cells_V": {"mean": -0.274, "standard_error": 0.07, "cells": 127, "mean_from_the_stack_with_no_layer": -0.013}, "r2SCAN": {"vacuum_step_hafnia_less_silica_eV": -1.409, "slab_gap_eV": 4.24, "highest_filled_state_shares": {"O": 0.96, "Si": 0.01, "Hf": 0.02, "Zr": 0.01, "Eu": 0.01}, "lowest_empty_state_shares": {"O": 0.14, "Si": 0.0, "Hf": 0.83, "Zr": 0.03, "Eu": 0.01}, "threshold_shift_V": -0.281, "largest_force_left_eV_per_angstrom": 0.075, "dopants": {"Eu": {"effective_coordination_number": 5.66, "oxygen_bond_angstrom": 2.315, "share_of_its_oxygens_on_Si": 0.3, "share_of_its_oxygens_on_Hf": 0.65}, "Zr": {"effective_coordination_number": 5.44, "oxygen_bond_angstrom": 2.102, "share_of_its_oxygens_on_Si": 0.57, "share_of_its_oxygens_on_Hf": 0.33}}, "Si_O_Si_bridges": 43, "oxygens_on_one_Si": 11, "O_O_bonds": 0}, "structure_from_the_learned_potentials": {"cell_angstrom": [10.5, 10.5, 29.0], "elements": "O O O O O O O O O Si O O Si Si O Si Si Si O O O O O O O Si O O O O O Si O O O O O O O O O O Si Si Si O Si O O O Si O O O Si Si O O Si Si Si O Si O Si Si O O Si O Si Si O Hf O O O O O O O Hf Hf O O O Hf Hf O Hf O O O Hf Hf O Hf O O O Hf O O O O O O Hf O O O O Hf O O Hf O Hf Hf O O O O Hf O Hf O O O O O Hf O Hf Hf O Hf Hf O Hf O Hf O O Zr O O Zr Eu Eu O O Eu O O O O Zr O Zr Eu O O O O O", "tags": "1001000100101011101011011101100011011110001100100000001011101111101100002221211212211121211222111111121212112122211111221221121112222212212221221111111111111111111111", "positions_angstrom": [[2.179, 2.87, 9.9], [7.977, 2.748, 6.764], [0.426, 9.484, 7.346], [2.979, 9.768, 12.492], [2.584, 2.646, 5.636], [4.185, 0.449, 6.098], [9.515, 9.741, 5.16], [1.764, 5.505, 9.861], [2.039, 4.202, 7.663], [7.746, 1.691, 7.96], [0.466, 9.53, 11.912], [6.371, 1.012, 7.503], [2.624, 1.422, 9.348], [0.568, 9.525, 5.72], [4.004, 5.599, 13.488], [5.271, 5.013, 9.571], [3.077, 6.595, 14.501], [9.56, 9.828, 8.134], [6.57, 10.466, 10.074], [1.297, 8.131, 5.223], [8.531, 5.864, 10.173], [4.204, 0.975, 9.429], [8.597, 4.931, 5.523], [10.342, 6.429, 12.139], [7.63, 2.222, 9.487], [1.467, 4.114, 10.691], [0.085, 3.268, 6.135], [6.243, 3.397, 15.184], [5.366, 6.104, 10.787], [8.351, 9.051, 7.379], [9.152, 0.88, 7.964], [5.559, 10.349, 6.756], [4.275, 2.499, 12.757], [6.633, 6.545, 13.283], [2.138, 6.81, 7.398], [1.839, 0.42, 10.349], [9.584, 9.32, 9.673], [6.582, 2.016, 11.856], [4.615, 7.686, 12.642], [9.245, 4.48, 8.107], [2.243, 1.184, 7.789], [7.773, 6.522, 7.474], [9.432, 5.269, 11.447], [4.417, 9.184, 12.088], [9.147, 3.828, 6.598], [1.614, 5.299, 5.34], [5.389, 3.13, 11.789], [8.038, 7.598, 5.137], [1.598, 0.23, 5.387], [6.657, 4.666, 8.733], [1.607, 3.85, 6.144], [4.051, 5.562, 8.656], [10.165, 6.702, 6.503], [6.602, 9.758, 5.616], [7.408, 1.198, 10.724], [1.216, 6.734, 6.063], [10.357, 4.068, 10.821], [5.517, 10.003, 12.966], [5.115, 10.109, 9.435], [2.69, 1.112, 6.22], [5.294, 6.094, 12.427], [1.887, 7.488, 13.91], [9.424, 9.607, 11.273], [4.477, 9.083, 10.487], [1.716, 0.094, 11.927], [8.066, 5.465, 8.654], [4.92, 3.591, 10.319], [8.758, 0.6, 11.37], [8.619, 6.443, 6.101], [5.19, 9.317, 7.988], [2.451, 5.576, 8.411], [8.099, 9.102, 5.767], [5.52, 3.927, 22.046], [4.05, 7.428, 23.433], [2.754, 2.181, 23.808], [1.645, 5.608, 20.246], [5.196, 9.177, 23.859], [7.014, 5.778, 20.089], [1.351, 2.224, 20.188], [8.049, 3.929, 21.856], [7.287, 0.984, 17.765], [6.636, 5.677, 22.336], [1.385, 2.18, 22.333], [1.124, 0.336, 18.54], [9.617, 8.864, 20.041], [4.092, 7.445, 15.508], [1.387, 9.179, 22.331], [8.086, 7.648, 19.708], [10.448, 2.177, 23.86], [8.964, 10.439, 15.719], [4.306, 7.777, 18.33], [2.755, 9.182, 23.806], [2.753, 5.684, 23.807], [4.05, 0.427, 23.436], [2.733, 3.91, 19.671], [3.873, 2.247, 19.634], [6.176, 0.454, 19.246], [4.3, 10.408, 18.569], [6.954, 6.251, 15.826], [1.436, 3.673, 17.944], [8.539, 7.348, 16.59], [2.8, 7.429, 21.848], [2.24, 10.058, 16.215], [5.194, 5.677, 23.858], [3.33, 1.892, 15.044], [8.004, 5.68, 23.812], [6.646, 2.176, 20.229], [7.544, 3.86, 19.682], [0.27, 3.93, 22.046], [7.028, 7.723, 17.97], [0.271, 7.43, 22.046], [10.448, 9.179, 23.859], [9.3, 7.429, 23.438], [8.773, 8.599, 12.32], [9.043, 3.141, 18.627], [7.577, 2.759, 16.581], [2.45, 5.285, 15.282], [3.825, 9.15, 16.855], [4.048, 3.927, 23.436], [8.05, 0.429, 21.854], [1.678, 7.467, 18.074], [8.006, 2.181, 23.813], [8.051, 7.428, 21.854], [2.749, 0.58, 19.761], [10.228, 1.477, 16.525], [6.637, 2.179, 22.338], [6.76, 9.273, 20.153], [2.022, 9.082, 20.146], [3.996, 5.345, 19.149], [2.799, 0.43, 21.85], [5.522, 0.429, 22.046], [9.302, 0.428, 23.437], [0.271, 0.429, 22.042], [1.385, 5.681, 22.332], [2.872, 7.14, 19.615], [5.196, 2.178, 23.863], [6.638, 9.179, 22.336], [0.246, 2.171, 18.375], [5.524, 7.428, 22.045], [9.3, 3.928, 23.44], [8.005, 9.182, 23.811], [0.392, 8.88, 18.608], [2.797, 3.929, 21.852], [10.447, 5.679, 23.861], [2.788, 3.594, 13.892], [5.931, 4.441, 12.572], [7.588, 1.256, 15.139], [1.416, 1.034, 15.053], [5.381, 1.266, 14.389], [6.048, 8.316, 14.436], [9.928, 6.687, 15.178], [8.792, 4.114, 15.756], [5.605, 6.091, 17.733], [1.501, 1.278, 12.986], [6.57, 3.988, 17.95], [9.497, 9.179, 17.203], [10.463, 10.036, 14.529], [10.409, 7.863, 13.489], [1.054, 3.135, 14.857], [7.391, 4.849, 14.24], [0.436, 4.801, 16.081], [8.613, 4.629, 12.694], [5.219, 9.953, 15.774], [9.398, 6.758, 18.338], [8.008, 8.767, 15.165], [2.083, 4.171, 12.168]]}, "structure_after_r2SCAN": {"cell_angstrom": [10.5, 10.5, 29.0], "elements": "O O O O O O O O O Si O O Si Si O Si Si Si O O O O O O O Si O O O O O Si O O O O O O O O O O Si Si Si O Si O O O Si O O O Si Si O O Si Si Si O Si O Si Si O O Si O Si Si O Hf O O O O O O O Hf Hf O O O Hf Hf O Hf O O O Hf Hf O Hf O O O Hf O O O O O O Hf O O O O Hf O O Hf O Hf Hf O O O O Hf O Hf O O O O O Hf O Hf Hf O Hf Hf O Hf O Hf O O Zr O O Zr Eu Eu O O Eu O O O O Zr O Zr Eu O O O O O", "tags": "1001000100101011101011011101100011011110001100100000001011101111101100002221211212211121211222111111121212112122211111221221121112222212212221221111111111111111111111", "positions_angstrom": [[2.157, 2.837, 9.889], [7.977, 2.748, 6.764], [0.426, 9.484, 7.346], [2.903, 9.672, 12.437], [2.584, 2.646, 5.636], [4.185, 0.449, 6.098], [9.515, 9.741, 5.16], [1.757, 5.48, 9.86], [2.039, 4.202, 7.663], [7.746, 1.691, 7.96], [0.398, 9.453, 11.887], [6.371, 1.012, 7.503], [2.593, 1.381, 9.355], [0.568, 9.525, 5.72], [3.908, 5.447, 13.472], [5.255, 4.953, 9.541], [2.966, 6.433, 14.472], [9.56, 9.828, 8.134], [6.533, 10.38, 10.063], [1.297, 8.131, 5.223], [8.513, 5.865, 10.166], [4.162, 0.906, 9.481], [8.597, 4.931, 5.523], [10.281, 6.308, 12.153], [7.602, 2.17, 9.505], [1.412, 4.075, 10.648], [0.085, 3.268, 6.135], [6.141, 3.224, 15.095], [5.316, 6.002, 10.778], [8.351, 9.051, 7.379], [9.152, 0.88, 7.964], [5.559, 10.349, 6.756], [4.098, 2.362, 12.622], [6.547, 6.386, 13.198], [2.138, 6.81, 7.398], [1.76, 0.383, 10.322], [9.556, 9.293, 9.657], [6.461, 1.894, 11.833], [4.458, 7.527, 12.6], [9.245, 4.48, 8.107], [2.243, 1.184, 7.789], [7.773, 6.522, 7.474], [9.378, 5.183, 11.408], [4.31, 9.024, 12.024], [9.147, 3.828, 6.598], [1.614, 5.299, 5.34], [5.256, 2.998, 11.712], [8.038, 7.598, 5.137], [1.598, 0.23, 5.387], [6.657, 4.666, 8.733], [1.607, 3.85, 6.144], [4.051, 5.562, 8.656], [10.165, 6.702, 6.503], [6.602, 9.758, 5.616], [7.352, 1.12, 10.717], [1.216, 6.734, 6.063], [10.3, 4.012, 10.721], [5.441, 9.832, 12.864], [5.071, 10.041, 9.448], [2.69, 1.112, 6.22], [5.181, 5.947, 12.4], [1.805, 7.377, 13.905], [9.363, 9.53, 11.255], [4.408, 8.958, 10.426], [1.64, 0.011, 11.888], [8.066, 5.465, 8.654], [4.887, 3.503, 10.227], [8.689, 0.52, 11.389], [8.619, 6.443, 6.101], [5.19, 9.317, 7.988], [2.451, 5.576, 8.411], [8.099, 9.102, 5.767], [5.305, 3.657, 21.897], [3.836, 7.158, 23.284], [2.54, 1.911, 23.659], [1.432, 5.331, 20.118], [4.982, 8.907, 23.71], [6.812, 5.529, 19.954], [1.144, 1.959, 20.084], [7.835, 3.659, 21.707], [7.108, 0.765, 17.682], [6.422, 5.407, 22.188], [1.171, 1.91, 22.184], [0.859, 0.074, 18.472], [9.371, 8.61, 19.937], [3.996, 7.229, 15.512], [1.172, 8.909, 22.182], [7.853, 7.403, 19.58], [10.233, 1.907, 23.711], [8.864, 10.259, 15.642], [4.098, 7.567, 18.28], [2.541, 8.912, 23.657], [2.539, 5.413, 23.658], [3.835, 0.157, 23.287], [2.534, 3.642, 19.55], [3.643, 1.979, 19.538], [5.992, 0.211, 19.14], [4.113, 10.169, 18.5], [6.872, 6.066, 15.696], [1.26, 3.371, 17.878], [8.394, 7.18, 16.486], [2.585, 7.159, 21.7], [2.126, 9.927, 16.191], [4.98, 5.407, 23.71], [3.208, 1.765, 14.99], [7.79, 5.41, 23.664], [6.438, 1.926, 20.1], [7.31, 3.615, 19.546], [0.055, 3.66, 21.898], [6.845, 7.533, 17.816], [0.056, 7.16, 21.897], [10.234, 8.909, 23.71], [9.086, 7.159, 23.29], [8.714, 8.484, 12.268], [8.838, 2.928, 18.511], [7.465, 2.564, 16.486], [2.331, 5.13, 15.247], [3.677, 8.967, 16.795], [3.834, 3.657, 23.288], [7.836, 0.159, 21.705], [1.459, 7.19, 17.943], [7.792, 1.911, 23.665], [7.837, 7.158, 21.706], [2.523, 0.315, 19.633], [10.056, 1.307, 16.45], [6.423, 1.909, 22.19], [6.543, 9.009, 20.028], [1.788, 8.805, 20.012], [3.743, 5.08, 18.963], [2.585, 0.159, 21.701], [5.307, 0.159, 21.898], [9.088, 0.158, 23.288], [0.057, 0.159, 21.894], [1.171, 5.411, 22.184], [2.653, 6.863, 19.476], [4.982, 1.908, 23.714], [6.423, 8.909, 22.187], [0.026, 1.92, 18.319], [5.309, 7.158, 21.897], [9.085, 3.658, 23.291], [7.791, 8.911, 23.663], [0.174, 8.601, 18.536], [2.583, 3.659, 21.703], [10.233, 5.409, 23.712], [2.649, 3.447, 13.84], [5.792, 4.286, 12.535], [7.479, 1.058, 15.076], [1.3, 0.909, 15.02], [5.262, 1.119, 14.29], [5.961, 8.172, 14.376], [9.82, 6.536, 15.137], [8.657, 3.925, 15.668], [5.364, 5.865, 17.508], [1.422, 1.186, 12.96], [6.38, 3.746, 17.816], [9.322, 9.002, 17.129], [10.39, 9.886, 14.483], [10.307, 7.751, 13.49], [0.932, 2.986, 14.83], [7.301, 4.67, 14.14], [0.304, 4.665, 16.122], [8.52, 4.475, 12.586], [5.059, 9.787, 15.735], [9.229, 6.558, 18.219], [7.994, 8.577, 15.016], [1.954, 4.121, 12.152]]}, "run_times": ["melt and quench of 2 cells with the learned potential PET-MAD, 64 runs (166 atoms): 3,130 to 5,239 s each on 4 vCPUs (AMD EPYC, Intel Xeon).", "r²SCAN relaxation in VASP, 128 runs (166 atoms): 823 to 12,157 s each on 16 vCPUs (AMD EPYC, Intel Xeon).", "HSE06 single point in VASP, 4 runs (166 atoms): 1,653 to 2,322 s each on 16 vCPUs (AMD EPYC, Intel Xeon)."]}